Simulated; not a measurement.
{"what": "The passage of one Mn atom through monolayer h-BN with a four-atom hole (one B and its three neighbours).", "series": ["Metals through monolayer h-BN with a four-atom hole (one B and its three neighbours) (the metal changes)", "Mn through openings in monolayer h-BN (the opening changes)"], "method": "Plane-wave PAW DFT in our DFT code, with a smooth cutoff about 510 eV, Gaussian smearing of 0.01 eV, a dipole correction and a search for lower electronic states at each minimum and top. Structures, and every value that names no other method, are from r²SCAN+rVV10 on Γ alone, at its own lattice constant. The values of HSE06+rVV10, rev-vdW-DF2, RPBE are single points at those structures, and not their own minima or saddles. HSE06's rVV10 has our DFT code's own fitted damping. RPBE has no dispersion. The periodic cell is neutral, with one guest, and the sheet free-standing, with no substrate, metal film or field. Energies are static, with no zero-point or thermal terms, and with collinear spin and no spin–orbit coupling.", "search": "The learned potential PET-MAD-S 1.6 proposed the structures: it dropped the atom on up to ten spots of each face (or of one, where they're alike) and put it at 16 random places in the sheet, all within 3.1 Å of the defect's middle. The minima and tops given here were then relaxed in r²SCAN+rVV10, with every atom free and the cell fixed, the tops by a climbing elastic band. The atom was also dropped into the widest channel in r²SCAN+rVV10 itself. The path is the lowest over all those hops, which may be joined through copies by symmetry. Hops that looked far lower than the highest weren't climbed. No path was tried on which the atom stays behind in place of one of the sheet's, so a lower route may exist.", "lab_check": "The barriers are unchecked, as we found no measured one for a metal's passage through a known opening. Against related measurements, mostly on supported sheets or bulk crystals, r²SCAN+rVV10 missed two of our marks. Taking a top under the free atom's energy plus 0.3 eV as passable, it gave 4 of 5 reported outcomes (3 of them inferred with DFT's help), but not the only one that was blocked, Au at bilayer silica. For K on graphene it gave a binding 46% (0.46 eV) stronger, and a height just over 7% lower, than those on graphite, against marks of 25% and 7%. It met our marks on 6 bond lengths in graphene's holes (1.2% off on average; 4 are EXAFS fits of N-doped carbon powders) and on adatoms' sites and magnetism (5 of 6 right, but not Co's site).", "known_errors": "The search can miss a lower path or minimum. A second one, with other random starts and twice the effort, moved 5 of 58 random cases' barriers by over 0.1 eV: one down by 0.4 eV (53%), and four up by 8 to 14%. Another learned potential led DFT to a barrier over 0.1 eV lower in 2 of 27 (by 4 to 5%), and to such a deeper minimum in 1 of 28 (by 7% of its binding). Cells about twice as large moved 10 barriers by 0.05 eV on average (1.5% of their mean, but 45% of the smallest), and their binding energies by up to 7%, though the cases that depend most on the k-mesh weren't among them. In 4 cases VASP, on the same structures, differed by up to 0.02 eV in the barrier (at most 8%) and up to 0.13 eV in the binding energy (29% of that one).", "definitions": "A minimum counts if the guest has pulled none of the sheet's atoms from its place and lies within 3.9 Å of the defect's axis, or else only where no other was found. A landing is the lowest such one that an atom dropped from that side relaxed into, which can lie within the sheet, or at which the proposed paths stopped at over 0.5 Å from the middle on that side, if the way from there has the same top. A barrier is the path's top over that landing, so it leaves out the energy to get away again afterwards. The binding energy is the free atom's and the empty sheet's, less that of the deepest minimum that counts, which needn't lie on the path. A height is over the sheet's middle plane, as that lies about the atom. The solid metal is Mn started in its antiferromagnetic γ form, which in r²SCAN+rVV10 slides to bcc.", "empty_sheet": {"cell": "B35N33", "unstrained_lattice_constant_A": 2.499, "faces_are_alike": true, "widest_straight_channel_radius_to_the_nuclei_A": 2.35, "buckling_A": 0.0, "cell_moment_muB": {"r²SCAN+rVV10": 0.0, "HSE06+rVV10": 0.0, "rev-vdW-DF2": 0.0, "RPBE": 0.0}, "highest_filled_and_lowest_empty_level_from_the_upper_vacuum_eV": {"r²SCAN+rVV10": [-6.24, -2.05], "HSE06+rVV10": [-6.78, -1.82]}, "about": "This is the lowest form that was found from starts near the plain cut. One whose atoms have hopped to other sites could be lower.", "largest_move_as_the_opening_relaxed_A": 0.27}, "free_atom_moment_muB": {"r²SCAN+rVV10": 5.0, "HSE06+rVV10": 5.0, "rev-vdW-DF2": 5.0, "RPBE": 5.0}, "outcome": "From above the atom relaxes as far as it does from below, so no barrier was found on the way in. What holds it back is the depth of its minimum. In r²SCAN+rVV10 the opening holds the atom 1.4 eV more tightly than the perfect sheet does, so getting away costs more than passing.", "energies": {"barrier_from_above_eV": {"r²SCAN+rVV10": 0.0}, "binding_energy_eV": {"r²SCAN+rVV10": 1.52, "HSE06+rVV10": 0.79, "rev-vdW-DF2": 1.66, "RPBE": 1.06}, "deepest_minimum_over_the_solid_metal_eV": {"r²SCAN+rVV10": 1.93}, "deepest_minimum_over_an_adatom_on_the_perfect_sheet_eV": {"r²SCAN+rVV10": -1.36, "HSE06+rVV10": -0.61, "rev-vdW-DF2": -1.5, "RPBE": -1.13}}, "agreement": {"binding_energy": "The 4 functionals span 0.87 eV (57% of r²SCAN+rVV10's value), and agree on the sign."}, "landing_from_above": {"height_A": 0.0, "nearest_neighbours_A": {"B": [1.99, 2.08, 2.28], "N": [2.28]}, "guest_hirshfeld_moment_muB": 3.28, "guest_bader_charge_e": 0.62, "largest_move_of_a_sheet_atom_A": 0.22, "cell_moment_muB": {"r²SCAN+rVV10": 3.0, "HSE06+rVV10": 3.0, "rev-vdW-DF2": 3.0, "RPBE": 3.0}, "highest_filled_and_lowest_empty_level_from_the_upper_vacuum_eV": {"r²SCAN+rVV10": [-3.38, -2.41], "HSE06+rVV10": [-3.45, -2.18]}}, "structures": {"about": "Cartesian positions in Å, from r²SCAN+rVV10, of the guest and of 24 of the sheet's atoms about its way.", "cell": [[14.996, 0.0, 0.0], [-7.498, 12.987, 0.0], [0.0, 0.0, 14.0]], "empty": ["B -1.00 2.13 0.00", "N -1.22 3.57 0.00", "B 2.49 -4.29 0.00", "B 1.34 -1.93 0.00", "N 2.48 -2.84 0.00", "B 2.34 -0.19 0.00", "N 3.70 -0.73 0.00", "B 1.00 2.13 0.00", "N 2.26 1.31 0.00", "B 0.00 4.34 0.00", "N 1.22 3.57 0.00", "B 3.76 -2.17 0.00", "B 3.61 2.09 0.00", "N -3.70 -0.73 0.00", "B -2.49 -4.29 0.00", "N -1.23 -4.98 0.00", "B -3.76 -2.17 0.00", "N -2.48 -2.84 0.00", "B -2.34 -0.19 0.00", "B -3.61 2.09 0.00", "N -2.26 1.31 0.00", "B 0.00 -4.17 0.00", "B -1.34 -1.93 0.00", "N 0.00 -2.61 0.00"], "landing_from_above": ["Mn -0.09 -0.54 0.00", "B -1.07 2.18 0.00", "N -1.22 3.61 -0.01", "B 2.50 -4.32 -0.01", "B 1.31 -2.07 0.00", "N 2.51 -2.88 -0.01", "B 2.32 -0.12 0.00", "N 3.67 -0.72 0.00", "B 1.04 2.16 0.00", "N 2.30 1.38 0.00", "B 0.00 4.37 0.00", "N 1.21 3.60 0.00", "B 3.75 -2.16 -0.01", "B 3.63 2.12 0.00", "N -3.66 -0.70 0.00", "B -2.49 -4.33 0.01", "N -1.24 -5.04 0.01", "B -3.73 -2.15 0.01", "N -2.49 -2.89 0.01", "B -2.32 -0.05 0.00", "B -3.66 2.15 0.00", "N -2.34 1.43 0.00", "B 0.01 -4.30 0.01", "B -1.28 -2.14 0.01", "N 0.02 -2.82 0.01"]}, "run_times": ["relaxation with r²SCAN+rVV10 in our DFT code (2 atoms): 4 s on 8 vCPUs (AMD EPYC).", "starting structures, relaxed by the learned potential PET-MAD-S 1.6 (68 atoms): 52 s on 4 vCPUs (AMD EPYC).", "r²SCAN+rVV10 relaxations in our DFT code, with searches for lower electronic states, 22 runs (68 to 69 atoms): 28 to 437 s each on 16 vCPUs (AMD EPYC).", "a search for resting places and paths, by the learned potential PET-MAD-S 1.6 (69 atoms): 124 s on 8 vCPUs (AMD EPYC).", "single points in our DFT code, with searches for lower electronic states, by r²SCAN+rVV10, rev-vdW-DF2, RPBE, 3 runs (1 to 69 atoms): 40 to 152 s each on 16 vCPUs (AMD EPYC).", "HSE06+rVV10 single point in our DFT code, started from r²SCAN+rVV10's, with searches for lower electronic states, 3 runs (1 to 69 atoms): 12 to 27 s each on one H200.", "r²SCAN+rVV10 relaxation of the solid metal in our DFT code (2 atoms): 24 s on 8 vCPUs (AMD EPYC)."]}